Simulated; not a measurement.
{"formula": "BaZrWO6", "space_group": "P-31c", "property": "barrier to an ion's migration", "of": {"ion": "Ba", "charge": 2, "mechanism": "vacancy", "path": "the easiest"}, "method": {"name": "r²SCAN in a supercell, on paths from nudged elastic bands in the learned potential PET-MAD", "program": "The DFT code, with UPET 0.3.1 and ASE 3.30 for the paths", "known_error": "For doubly charged ions in crystals without moments we have compared only four barriers with measurements, which plain r²SCAN missed by 0.1 to 0.3 eV, three of them too low."}, "notes": ["The barrier is the least energy, above the lowest form of one isolated vacancy, at which the hops that were found join into an endless path. The energy to make the vacancy, its binding to other defects, and zero-point motion are left out.", "The supercell has 54 atoms and repeats every 9.4 Å, with the crystal's lattice held. The vacancy is made by removing Ba²⁺, against a uniform background charge, so no polaron goes with it.", "The potential's own figures and the size corrections come from structures that the learned potential PET-MAD relaxed and DFT didn't. The potential was trained on r²SCAN, and has no notion of charge.", "Each energy has its own size correction, for the strain between the defect and its periodic copies, which the potential finds in a cell of 324 atoms. By a sum over point charges, the charge's interaction with its copies makes the barrier too high by about 2.6 eV divided by the static permittivity, which wasn't calculated.", "Fixed settings of the search for hops, unless a run says otherwise: BFGS relaxes the defect's forms to 0.015 eV/Å or for 150 steps, whichever comes first. Each hop is first relaxed halfway along, in up to 5 of the roomiest ways past the atoms in between. Only hops that may bear on a barrier, and a few more, get a band, by one of those ways. Another way gets one only if its middle lies below that band's top, so a lower way can be missed. A band starts with 5 to 9 images between its ends, and has springs of 1 eV/Å² and the improved tangent. FIRE moves it to 0.3 eV/Å or for 25 steps, and then, with its top image climbing and looser limits for the others, to 0.04 eV/Å or for 80 steps. A band that passes a resting place is split there. A top image that hasn't settled is then moved on its own, by BFGS. A hop is given up if its ends relax to other places, if over 0.12 eV/Å is left on its top image, or if an atom jumps over 2.2 Å between images. In a larger cell BFGS relaxes each form and saddle to 0.01 eV/Å or for 110 steps, with a saddle kept from moving along its unstable mode, or along its band if none is found. It counts as lost there if its fastest atom's distance to one of its 4 nearest neighbours changes by over 0.3 Å. Any band still running 120 minutes into the search is stopped, and so is any relaxation at 180 minutes.", "Fixed settings of the denser bands in PET-MAD: up to 12 hops that still have no saddle, and may decide the easiest path or the barrier that was asked for, get such bands from two starts, and keep the lower. Those have 7 to 35 images between their ends, whatever number the run has set, and springs of 5 eV/Å². FIRE moves them whole for up to 250 steps, and only then do their top images climb, by BFGS. They are given up 220 minutes into the search, and in this potential the search's other two limits on time are 180 minutes longer than usual.", "Fixed settings of DFT's correction of a hop: it takes up to 10 quasi-Newton steps, which start from the potential's force constants and move no atom over 0.2 Å. They end once the next is predicted to change the energy by under 0.02 eV, or 0.06 after the last that is allowed, and that change is added. A saddle whose first forces reach 0.15 eV/Å (rms) is also tested by a step off it, if any step is left.", "The values leave out spin–orbit coupling.", "The remaining notes are on the crystal's structure and ground state.", "In a wide-gap oxide of Ti, V, Nb, Ta, Mo or W, the gap in r²SCAN is typically 0 to 15% below the measured edge of absorption, by our tests."], "caution": "Some of these results are doubtful; see the notes after them.", "structure": {"cell": {"a": 5.416, "c": 11.268}, "sites": [["Ba", "2b", 0, 0, 0], ["Zr", "2c", "1/3", "2/3", 0.25], ["W", "2d", "2/3", "1/3", 0.25], ["O", "12i", 0.0226, 0.4018, 0.6517]], "relaxed_in": "r²SCAN", "starting_structure": "a calculated one from the Alexandria database"}, "values": {"barrier_eV": 1.92, "path_crosses_the_crystal": "in the ab plane", "hops_calculated_in_DFT": [{"between": "two Ba sites", "length_Å": 5.42, "direction": "along a", "saddle_above_the_lowest_form_eV": 1.92}], "neighbours_of_the_moving_ion": {"at_the_limiting_saddle": "4 O at 2.43 to 2.81 Å, 3 more O at 2.98 to 3.35 Å and 2 W at 3.43 to 3.83 Å", "nearest_other_atom_there": "Zr at 3.49 Å", "nearest_O_there_had_they_not_moved": "1.84 to 2.84 Å", "nearest_O_when_it_is_on_its_lattice_site": "6 at 2.72 Å"}, "size_correction_in_the_barrier_eV": -0.02, "by_the_learned_potential_alone": {"barrier_eV": 1.96, "energies_along_the_limiting_hop_without_size_correction_eV": [0.0, 0.28, 0.91, 1.55, 1.9, 1.98, 1.79, 1.29, 0.66, 0.19, 0.0], "limiting_hop_bows_by_Å": 0.7}}, "ground_state": {"method": "r²SCAN", "program": "dft", "energy_above_hull_meV_per_atom": 91, "magnetic_order": "none"}, "notes_on_the_results": {"notes": ["On the potential's vacancy and saddle, r²SCAN found forces of 0.14 eV/Å (rms). Relaxing them in r²SCAN moved atoms by up to 0.08 Å. That took 1 step for the vacancy and 1 step for the saddle.", "No barrier is given for all three directions, since the search in the learned potential found no path in all three directions among the hops of up to 6.9 Å that it screened. It dropped 1 of those, for lying over about 5 eV halfway or for sliding to another resting place. Longer hops weren't tried.", "In the supercell the potential has 1.98 eV for the saddle that limits its own easiest path, and on the same structures, with no atom moved, a second potential, PET-OMat, has 2.40 eV.", "The search follows a limited number of forms and hops, and can miss a lower path. Of 2 candidate hops, 1 was followed to a saddle."]}, "run_times": {"this_property": ["The learned potential PET-MAD, relaxations and nudged elastic bands for a vacancy's hops, then single points of the smaller cell in PET-OMat (53 atoms, at least 1 path, minima and saddles relaxed again with 323 atoms): 2.4 min on 16 vCPUs (Intel Xeon).", "The learned potential PET-MAD, finite-difference Hessian to precondition DFT's steps, 2 runs (53 atoms): 32 to 34 s each on 4 vCPUs (Intel Xeon).", "r²SCAN single point, 5 runs (53 atoms, 1 k-point, charged cell): 24 to 27 s each on 4 vCPUs (Intel Xeon), summing to 2.1 min.", "Together these used 51 vCPU-minutes."]}}